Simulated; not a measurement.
{"formula": "ZnCr2(PO4)2", "space_group": "C2/c", "property": "band gap", "method": {"name": "HSE06, without phonons or spin–orbit coupling", "program": "dft", "known_error": "In our tests on 44 magnetic insulators of 3d metals, HSE06 missed the measured gap, mostly an edge of absorption, by 0.7 eV on average, and was usually too wide."}, "notes": ["The least direct gap is taken within one spin.", "Excitations within a partly filled d shell can absorb light far below this gap.", "Coordinates of k are in the reciprocal axes of the conventional cell.", "The remaining notes are on the crystal's structure and ground state.", "r²SCAN+U can choose the wrong magnetic order, or give one to a crystal that really has none."], "values": {"band_gap_eV": 3.41, "gap_type": "indirect", "valence_top_at": "zone-boundary point k = (0.5, 0.5, 0)", "conduction_bottom_at": "Γ", "least_direct_gap_eV": 3.54, "least_direct_gap_at": "Γ", "sizes_of_the_largest_moments_within_atomic_spheres_μB": {"Cr": 3.16}}, "structure": {"cell": {"a": 18.363, "b": 5.079, "c": 15.96, "beta": 121.75}, "sites": [["Zn", "8f", 0.1159, 0.1771, 0.132], ["Cr", "4c", 0.25, 0.25, 0], ["Cr", "4e", 0, 0.2427, 0.25], ["Cr", "8f", 0.1073, 0.254, 0.4737], ["P", "8f", 0.0098, 0.2813, 0.6], ["P", "8f", 0.2083, 0.237, 0.3583], ["O", "8f", 0.0148, 0.4185, 0.1271], ["O", "8f", 0.0194, 0.0964, 0.6783], ["O", "8f", 0.0789, 0.2591, 0.9961], ["O", "8f", 0.0841, 0.2113, 0.5836], ["O", "8f", 0.1239, 0.2851, 0.3582], ["O", "8f", 0.1949, 0.3019, 0.2587], ["O", "8f", 0.2242, 0.0726, 0.5606], ["O", "8f", 0.2592, 0.4578, 0.1094]], "relaxed_in": "r²SCAN+U (U = 1 eV on Cr)", "starting_structure": "a calculated one from the Materials Project"}, "ground_state": {"method": "r²SCAN+U", "program": "dft", "energy_above_hull_meV_per_atom": 96, "band_gap_eV": 1.9, "magnetic_order": "ferrimagnetic"}, "notes_on_the_results": {"notes": ["Both edges belong to the spin of the positive moments."]}, "run_times": {"this_property": ["HSE06 single point with band energies (52 atoms, 24 k-points, bands at 6 k-points, spin-polarised): 3.1 min on 32 vCPUs (Intel Xeon)."]}}